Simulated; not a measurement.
{"formula": "ZnTe", "space_group": "F-43m", "property": "a dopant's or impurity's charge states, levels and formation energy", "of": {"defect": "Bi on Te's site"}, "series": ["Guests on Te's site in ZnTe (F-43m)", "Bi on Te's site in different crystals"], "results": {"r²SCAN+rVV10": {"method": {"name": "r²SCAN+rVV10 supercell at one k-point, searched from several starting structures in PBEsol, corrected for its size, and set against HSE06's band edges, with the energies of the states that are stable or nearly so from a larger supercell of 128 atoms", "program": "VASP 6.6.1 for the supercells and the alignment of the band edges, and our DFT code for the host's permittivities, gap in HSE06 and competing phases, with our own scripts for the search, the relaxations and the size correction", "known_error": "As it's run here, 23 levels of single acceptors were 0.20 eV from measured ones on average, or 48% of their mean depth, and mostly too deep. It gave no value for 1 more, which may be the harder ones. The tests of the method as it's run here weren't blind: the calculation, and our rules for which values count, were refined after results on those cases had been seen, though nothing was fitted to them. With earlier builds and no larger supercell, a blind test missed our pass mark on 15 acceptors, whose depths were 0.20 eV from measured ones on average (75% of the mean depth), and mostly too large. Formation energies were checked only for 8 interstitial 3d metals in Si, and were 0.43 eV (16%) from measured ones on average, and mostly too low.", "formation_energies": "They are VASP's, all lowered by 0.05 eV, which is our DFT code's difference from it on single points at a charge of −1, each with its own elements. That is because VASP's PAW files here are lighter."}, "values": {"host_band_gap_in_HSE06_eV": 2.32, "stable_charges": [1, 0, -1], "transition_levels": [{"charges": "+1/0", "above_valence_band_eV": 0.21, "below_conduction_band_eV": 2.11}, {"charges": "0/-1", "above_valence_band_eV": 0.67, "below_conduction_band_eV": 1.66}], "formation_energy_with_fermi_level_at_valence_band_top_eV": {"+2": 1.19, "+1": 0.92, "0": 1.14, "-1": 1.8}, "formation_energy_with_fermi_level_in_mid_gap_eV": 0.64, "growth_for_these_energies": {"favours_the_defect": "most", "chemical_potentials_from_elements_at_0_K_eV": {"Bi": 0.0, "Te": -1.07}, "in_equilibrium_with": ["elemental Bi", "elemental Zn"]}, "unpaired_electrons": {"+1": 2, "0": 1, "-1": 0}}, "bader_charges": {"method": "Bader's partition of r²SCAN+rVV10's density in our DFT code, on VASP's structures and spins, in units of e. They are usually much smaller than formal charges.", "by_the_cell's_charge": {"+1": {"guest": -0.17, "atom_that_it_replaces": -0.6, "nearest_neighbours": [{"element": "Zn", "count": 4, "mean_charge": 0.5, "in_the_perfect_crystal": 0.6}]}, "0": {"guest": -0.33, "atom_that_it_replaces": -0.6, "nearest_neighbours": [{"element": "Zn", "count": 4, "mean_charge": 0.49, "in_the_perfect_crystal": 0.6}]}, "−1": {"guest": -0.48, "atom_that_it_replaces": -0.6, "nearest_neighbours": [{"element": "Zn", "count": 4, "mean_charge": 0.48, "in_the_perfect_crystal": 0.6}]}}}, "second_code": {"method": "Our DFT code repeated the stable states in r²SCAN+rVV10 as single points on VASP's structures and spins, with its own PAW files and its own energies of the elements. It then searched each for a lower electronic state, with the spin free and the atoms held. The structures, the band edges, any change in a larger supercell and any hydrogen-like estimate are taken from the first calculation, so those aren't checked.", "levels_above_valence_band": {"(+1/0)": {"VASP_eV": 0.21, "dft_eV": 0.22, "difference_as_percent_of_the_gap": 0.3}, "(0/−1)": {"VASP_eV": 0.67, "dft_eV": 0.66, "difference_as_percent_of_the_gap": -0.4}}, "formation_energy_from_the_elements_in_mid_gap": {"VASP_eV": 1.75, "dft_eV": 1.71, "difference_as_percent": -2.7}, "search_by_charge": {"+1": "It found no state more than 0.05 eV lower.", "0": "It found no state more than 0.05 eV lower.", "−1": "It found no state more than 0.05 eV lower."}}, "g0w0": {"method": "Our DFT code ran G₀W₀ from r²SCAN, without spin–orbit coupling, on the host's own cell, with a k-mesh of 4×4×4, and on the defect's closed shells, with the supercell's 54 sites and one k-point. A closed shell's quasiparticle gives the level with the atoms held, and our own code corrects that for the cell's size, taking its charge as a point. VASP's energy of the relaxation that follows is added where an electron leaves, and subtracted where one arrives. A level that takes several electrons at once is the mean of its steps. These levels weren't converged in the cell's size or checked against measurements, and a d or f level can depend strongly on the functional from which G₀W₀ starts.", "host's_gap_eV": 2.53, "levels": {"(0/−1)": {"r²SCAN+rVV10's_level_as_percent_of_HSE06's_gap": 29, "G₀W₀'s_level_above_its_valence_band_eV": 0.66, "as_percent_of_its_gap": 26, "steps": [{"from_charge": -1, "to_charge": 0, "G₀W₀'s_level_with_the_atoms_held_eV": 0.62, "r²SCAN+rVV10's_relaxation_energy_eV": 0.15, "change_in_a_larger_supercell_eV": -0.11}]}}}}, "HSE06": {"method": {"name": "HSE06 supercell at one k-point, with the atoms relaxed from where r²SCAN+rVV10 left them after a search in PBEsol, and corrected for its size, with r²SCAN+rVV10's changes of energy in a larger supercell of 128 atoms", "program": "Our DFT code, after the semilocal runs in VASP 6.6.1, with our own scripts for the search, the relaxations and the size correction", "known_error": "As it's run here, 22 levels of single acceptors were 0.12 eV from measured ones on average, or 29% of their mean depth. It gave no value for 2 more, which may be the harder ones. The tests of the method as it's run here weren't blind: the calculation, and our rules for which values count, were refined after results on those cases had been seen, though nothing was fitted to them."}, "values": {"host_band_gap_eV": 2.32, "stable_charges": [1, 0, -1], "transition_levels": [{"charges": "+1/0", "above_valence_band_eV": 0.14, "below_conduction_band_eV": 2.19}, {"charges": "0/-1", "above_valence_band_eV": 0.56, "below_conduction_band_eV": 1.76}], "capture_of_a_carrier": {"charge_before": 0, "captures": "electron", "zero_phonon_line_eV": 1.76, "relaxation_energy_eV": 0.3, "mean_phonon_energy_meV": 20, "huang_rhys_factor": 14.7, "classical_barrier_to_nonradiative_capture_eV": 1.77, "emission_peak_if_radiative_eV": 1.46, "emission_width_at_300_K_eV": 0.3}}}, "DD-RSH-CAM": {"method": {"name": "DD-RSH-CAM supercell at one k-point, with the atoms relaxed from where r²SCAN+rVV10 left them after a search in PBEsol, and corrected for its size, with r²SCAN+rVV10's changes of energy in a larger supercell of 128 atoms", "program": "Our DFT code, after the semilocal runs in VASP 6.6.1, with our own scripts for the search, the relaxations and the size correction", "known_error": "As it's run here, 20 levels of single acceptors were 0.53 eV from measured ones on average, or 122% of their mean depth, and mostly too deep. We count that as a miss. It gave no value for 4 more, which may be the harder ones. The tests of the method as it's run here weren't blind: the calculation, and our rules for which values count, were refined after results on those cases had been seen, though nothing was fitted to them."}, "values": {"host_band_gap_eV": 2.81, "stable_charges": [1, 0, -1], "transition_levels": [{"charges": "+1/0", "above_valence_band_eV": 0.31, "below_conduction_band_eV": 2.49}, {"charges": "0/-1", "above_valence_band_eV": 0.76, "below_conduction_band_eV": 2.05}], "capture_of_a_carrier": {"charge_before": 0, "captures": "electron", "zero_phonon_line_eV": 2.05, "relaxation_energy_eV": 0.32, "mean_phonon_energy_meV": 20, "huang_rhys_factor": 15.8, "classical_barrier_to_nonradiative_capture_eV": 2.3, "emission_peak_if_radiative_eV": 1.72, "emission_width_at_300_K_eV": 0.31}}}}, "formation_energy_from_the_elements_in_mid_gap": {"about": "The guest comes from its element at 0 K, and any atom that it replaces returns to its own, so no compound limits their chemical potentials. The Fermi level is in the middle of HSE06's gap, and each method has its own lowest charge there. The elements have r²SCAN's structures and magnetic orders in each method, but for weak moments and moves worth under 0.05 eV, and any change that r²SCAN found in a larger supercell is added in each. Unless it's noted otherwise, the r²SCAN and rev-vdW-DF2 values are VASP's, shifted by our DFT code's difference from it on single points in r²SCAN. The HSE06 value comes from the same code and supercells as its levels, with no dispersion forces. The rev-vdW-DF2 value comes from single points in VASP on r²SCAN's structures and spins, at each charge within 0.5 eV of the lowest in r²SCAN. HSE06's and rev-vdW-DF2's formation energies haven't been checked against measurements.", "r²SCAN+rVV10": {"program": "VASP, shifted towards our DFT code", "charge": -1, "energy_eV": 1.71}, "HSE06": {"program": "our DFT code", "charge": -1, "energy_eV": 1.81, "by_charge_with_fermi_level_at_valence_band_top_eV": {"+1": 2.27, "0": 2.41, "−1": 2.97}}, "rev-vdW-DF2": {"program": "VASP, shifted towards our DFT code", "charge": -1, "energy_eV": 1.53}, "agreement": {"on_the_sign": "they agree", "spread_eV": 0.28, "spread_as_percent_of_the_mean_size": 17}}, "explaining_quantities": {"about": "These are for the first supercell, and the charges that came out stable, except those whose energy is only an estimate. Each functional relaxes from the last one's structure, and stops once it's predicted to gain under 8 meV more (16 in r²SCAN, after its first step), so distances may be a few hundredths of an Å off its own minimum, or still the last one's. One k-point can split bonds that should be equal, by as much as 6% for a soft centre in a narrow gap, and so a splitting of that size doesn't show a real distortion. A guest's move off its site may be false too. Orbitals are Kohn–Sham ones at the supercell's one k-point, which misses the band edges, and count from that functional's own valence-band top with no correction for the cell's charge, so they aren't transition levels. The nearest atoms needn't all be bonded.", "host_band_edges_on_r²SCAN+rVV10's_structure_with_the_mean_potentials_aligned": {"r²SCAN+rVV10": {"valence_band_top_eV": 0.0, "conduction_band_bottom_eV": 1.84}, "HSE06": {"valence_band_top_eV": -0.28, "conduction_band_bottom_eV": 2.05}}, "host_static_permittivity_in_r²SCAN_principal_values": [10.3, 10.3, 10.3], "r²SCAN+rVV10": {"moments_and_shares": "within VASP's atomic spheres", "nearest_atoms_of_the_replaced_atom_Å": {"Zn": [2.63, 2.63, 2.64, 2.64]}, "by_charge": {"+1": {"no_atom_moved_in_this_functional": true, "nearest_atoms_Å": {"Zn": [2.66, 2.7, 2.77, 2.77]}, "guest_off_its_site_Å": 0.03, "largest_move_of_a_host_atom_Å": 0.11, "the_cell's_moment_μB": 2, "moment_on_the_guest_μB": 0.59, "highest_filled_orbital": {"eV": -0.03, "percent_on_the_guest": 11}, "lowest_empty_orbital": {"eV": 0.07, "percent_on_the_guest": 40}}, "0": {"no_atom_moved_in_this_functional": true, "nearest_atoms_Å": {"Zn": [2.61, 2.61, 2.69, 2.69]}, "guest_off_its_site_Å": 0.03, "largest_move_of_a_host_atom_Å": 0.08, "the_cell's_moment_μB": 1, "moment_on_the_guest_μB": 0.29, "highest_filled_orbital": {"eV": 0.06, "percent_on_the_guest": 17}, "lowest_empty_orbital": {"eV": 0.4, "percent_on_the_guest": 35}}, "-1": {"no_atom_moved_in_this_functional": true, "nearest_atoms_Å": {"Zn": [2.6, 2.6, 2.6, 2.6]}, "guest_off_its_site_Å": 0.02, "largest_move_of_a_host_atom_Å": 0.05, "the_cell's_moment_μB": 0, "highest_filled_orbital": {"eV": 0.33, "percent_on_the_guest": 31}, "lowest_empty_orbital": {"eV": 2.6, "percent_on_the_guest": 0}}}}, "HSE06": {"moments_and_shares": "Hirshfeld's and Voronoi's, in our DFT code", "nearest_atoms_of_the_replaced_atom_Å": {"Zn": [2.63, 2.63, 2.64, 2.64]}, "by_charge": {"+1": {"nearest_atoms_Å": {"Zn": [2.68, 2.74, 2.89, 2.89]}, "guest_off_its_site_Å": 0.08, "largest_move_of_a_host_atom_Å": 0.21, "the_cell's_moment_μB": 2, "moment_on_the_guest_μB": 0.89, "highest_filled_orbital": {"eV": -0.05, "percent_on_the_guest": 11}, "lowest_empty_orbital": {"eV": 0.56, "percent_on_the_guest": 36}}, "0": {"nearest_atoms_Å": {"Zn": [2.62, 2.62, 2.73, 2.75]}, "guest_off_its_site_Å": 0.07, "largest_move_of_a_host_atom_Å": 0.13, "the_cell's_moment_μB": 1, "moment_on_the_guest_μB": 0.4, "highest_filled_orbital": {"eV": 0.06, "percent_on_the_guest": 16}, "lowest_empty_orbital": {"eV": 0.84, "percent_on_the_guest": 33}}, "-1": {"no_atom_moved_in_this_functional": true, "nearest_atoms_Å": {"Zn": [2.6, 2.6, 2.6, 2.6]}, "guest_off_its_site_Å": 0.02, "largest_move_of_a_host_atom_Å": 0.05, "the_cell's_moment_μB": 0, "highest_filled_orbital": {"eV": 0.33, "percent_on_the_guest": 24}, "lowest_empty_orbital": {"eV": 3.14, "percent_on_the_guest": 0}}}}, "DD-RSH-CAM": {"moments_and_shares": "Hirshfeld's and Voronoi's, in our DFT code", "nearest_atoms_of_the_replaced_atom_Å": {"Zn": [2.63, 2.63, 2.64, 2.64]}, "by_charge": {"+1": {"nearest_atoms_Å": {"Zn": [2.69, 2.74, 2.89, 2.89]}, "guest_off_its_site_Å": 0.08, "largest_move_of_a_host_atom_Å": 0.21, "the_cell's_moment_μB": 2, "moment_on_the_guest_μB": 0.91, "highest_filled_orbital": {"eV": -0.05, "percent_on_the_guest": 11}, "lowest_empty_orbital": {"eV": 0.83, "percent_on_the_guest": 38}}, "0": {"nearest_atoms_Å": {"Zn": [2.63, 2.63, 2.73, 2.75]}, "guest_off_its_site_Å": 0.07, "largest_move_of_a_host_atom_Å": 0.14, "the_cell's_moment_μB": 1, "moment_on_the_guest_μB": 0.42, "highest_filled_orbital": {"eV": 0.08, "percent_on_the_guest": 18}, "lowest_empty_orbital": {"eV": 1.14, "percent_on_the_guest": 35}}, "-1": {"no_atom_moved_in_this_functional": true, "nearest_atoms_Å": {"Zn": [2.6, 2.6, 2.6, 2.6]}, "guest_off_its_site_Å": 0.02, "largest_move_of_a_host_atom_Å": 0.05, "the_cell's_moment_μB": 0, "highest_filled_orbital": {"eV": 0.4, "percent_on_the_guest": 27}, "lowest_empty_orbital": {"eV": 3.54, "percent_on_the_guest": 0}}}}}, "structure": {"host": {"relaxed_in": "r²SCAN+rVV10", "relaxed_by": "our DFT code", "cell": {"a": 6.081}, "sites": [["Zn", "4a", 0, 0, 0], ["Te", "4c", 0.25, 0.25, 0.25]], "starting_structure": "a measured one from the Crystallography Open Database"}, "defect_in_r²SCAN+rVV10": {"supercell_vectors_Å": [[9.122, 0.0, -9.122], [0.0, 9.122, -9.122], [9.122, 9.122, 0.0]], "the_16_nearest_atoms_from_the_guest_by_charge_Å": {"+1": [["Zn", -1.57, -1.46, -1.58], ["Zn", 1.6, -1.45, 1.61], ["Zn", 1.6, 1.62, -1.56], ["Zn", -1.56, 1.62, 1.61], ["Te", -3.03, -3.0, 0.0], ["Te", 0.0, -3.01, -3.03], ["Te", 3.04, -3.0, 0.01], ["Te", 0.01, -3.0, 3.05], ["Te", 3.06, 0.01, -3.04], ["Te", -3.03, 3.07, -0.01], ["Te", -3.04, 0.01, 3.06], ["Te", -0.01, 3.07, -3.04], ["Te", -3.07, 0.04, -3.07], ["Te", 0.03, 3.08, 3.06], ["Te", 3.06, 3.08, 0.03], ["Te", 3.09, 0.05, 3.09]], "0": [["Zn", -1.52, -1.48, -1.52], ["Zn", 1.52, -1.49, 1.52], ["Zn", 1.5, 1.63, -1.51], ["Zn", -1.51, 1.63, 1.51], ["Te", 3.02, 0.03, -3.03], ["Te", -3.03, 0.03, 3.02], ["Te", -3.05, -3.02, -0.01], ["Te", 3.05, -3.02, 0.0], ["Te", -0.01, -3.02, -3.05], ["Te", 0.0, -3.03, 3.05], ["Te", 3.04, 0.01, 3.04], ["Te", -3.05, 0.02, -3.05], ["Te", 3.05, 3.08, 0.01], ["Te", 0.01, 3.08, 3.05], ["Te", -3.06, 3.09, -0.01], ["Te", -0.01, 3.09, -3.06]], "-1": [["Zn", -1.49, -1.51, -1.5], ["Zn", -1.52, 1.49, 1.5], ["Zn", 1.5, -1.52, 1.49], ["Zn", 1.5, 1.49, -1.51], ["Te", -0.01, 3.02, 3.03], ["Te", 3.04, -0.03, 3.03], ["Te", 3.05, 3.03, -0.02], ["Te", -3.05, 3.03, 0.0], ["Te", -3.04, -0.03, -3.04], ["Te", 0.01, 3.03, -3.05], ["Te", 0.01, -3.06, 3.04], ["Te", -3.06, -0.02, 3.05], ["Te", -3.04, -3.06, -0.01], ["Te", 3.05, -0.01, -3.06], ["Te", -0.01, -3.06, -3.05], ["Te", 3.05, -3.07, 0.0]]}}}, "notes": {"on all the methods": ["Charges from +3 to −1 were calculated, in a supercell of 54 atoms whose images lie 12.9 Å apart. There, at one mean-value k-point, away from Γ, VASP relaxed 30 defect structures with PBEsol, and then, with r²SCAN+rVV10, the best at each charge that the defect held. A relaxation stops, often at its first step in the second functional, once it is predicted to gain under 4 meV more in the first or 8 meV in the second (16 after its first step), and that gain is counted. One that runs out of steps may have up to 50 meV left. The size correction (after Kumagai and Oba) uses a static permittivity of 10.3. Of the structures in PBEsol, 16 began from random distortions, at charges of +2, +1, 0 and −1. Where PBEsol left other forms near the best there, the lowest few were relaxed in r²SCAN+rVV10 too. That stage found no clearly lower state that is counted.", "Spin–orbit coupling is left out, and could move a level in the 6p shell of Bi by half an eV or more, though hardly one in its 6s shell.", "Only the nearest neighbours are listed, so longer bonds may be left out.", "Every value leaves out spin–orbit coupling, which in r²SCAN+rVV10 narrows the host's gap by 0.27 eV (15%).", "The host was relaxed with its symmetry kept. On a coarser k-mesh that both codes took, VASP's gap with the supercell's PAW files differs from our DFT code's in HSE06 by −0.140 eV (−6.0%), and in DD-RSH-CAM by −0.109 eV (−3.9%). The conduction-band bottom is set by our DFT code's gap, so depths below it from VASP's cells would change by as much against VASP's own.", "DD-RSH-CAM's share of exact exchange comes from the electronic permittivity in r²SCAN, and wasn't made self-consistent. Fitted to the screening in the random-phase approximation on r²SCAN's bands, its inverse range is 1.19 Å⁻¹.", "The search can still miss a lower structure. In 91 settled defects of a random sample, twelve further random starting structures at each charge that they held lowered the least energy at some Fermi level by over 0.1 eV in 11, in r²SCAN's first supercell. The median of those falls was 0.4 eV (17% of the gap), and the largest 1.9 eV. Counting unstable charges too, 27 of 424 states fell by over 0.1 eV. This record's values include no such further random structures.", "To scale any error here, 0.1 eV is 4.3% of this crystal's gap in HSE06. The tests and other runs of ours that the methods' notes cite mostly used earlier builds of the programs."], "on r²SCAN+rVV10": ["Aligned by the mean electrostatic potential, HSE06's valence-band top lies 0.28 eV below r²SCAN+rVV10's, and its conduction-band bottom 0.21 eV above r²SCAN+rVV10's, whose gap is 1.84 eV with the supercell's settings. Unless it is said below, a deep level stays put while those edges move, so its depth changes by that edge's shift.", "With r²SCAN+rVV10, VASP also relaxed the states that are stable or nearly so in a larger supercell, of 128 atoms whose images lie 17.2 Å apart, and corrected them likewise. That changed their energies by +0.02 eV at +2, +0.05 eV at +1, +0.09 eV at 0, +0.11 eV at 0 with the hole trapped and −0.03 eV at −1. The results include those changes, while the structures and the relaxation that follows a capture are the first cell's. Any other charge takes the change of the nearest one that was repeated without a trapped carrier. Counting from the valence-band top, the first cell alone gave (+1/0) unsettled at 0.16 eV; (0/−1) at 0.79 eV. A still larger cell might move (0/−1) by up to as much again, either way.", "At a charge of −1, it has 4 Zn at 2.60 Å, where Te had 4 Zn at 2.63 Å. At a charge of 0, with one unpaired electron and 39% of the atoms' spin on one Bi, it has 4 Zn at 2.61 to 2.69 Å, where Te had 4 Zn at 2.63 Å. At a charge of +1, with two unpaired electrons and 42% of the atoms' spin on one Bi, it has 4 Zn at 2.66 to 2.77 Å, where Te had 4 Zn at 2.63 Å.", "The atoms then move, by 1.8 amu^½ Å in mass-weighted distance, and give 0.16 eV to phonons, so the emission peaks at 1.50 eV. Of that relaxation, 0.05 eV is the correction for the cell's size, mostly for the ions' polarisation beyond it. The motion and its forces are only those within the cell. By the forces that set off that motion, the phonons' mean energy is 21 meV, and so the Huang–Rhys factor is 7.6. That makes the band 0.14 eV wide at half its height in the cold, and 0.22 eV at 300 K. The two states' parabolas cross 3.5 eV up, which is the classical barrier to capture without light. Any error in HSE06's gap passes into these energies. Stiff modes rule the phonons' mean energy, so the Huang–Rhys factor is a lower bound. In our tests of an earlier version of this method in GaN, emission peaks were 0.15 to 0.9 eV too low, or 4 to 26% of its gap.", "With the Fermi level at the valence-band top, the formation energy is 2.05 eV at a charge of +3. By these runs that charge is never stable, and in a larger cell the defect may not keep it.", "With the Fermi level less than 0.52 eV below the conduction-band bottom its energy is below zero, so it would form until it had pushed the Fermi level back.", "At a charge of +2, where it isn't stable, the last carriers may be the band's own, which only so small a cell holds near the defect. The level (+1/0) lies inside r²SCAN's own valence band, and would leave the gap if it moved with that edge to HSE06's.", "The chemical potentials rest on energies at 0 K in r²SCAN+rVV10, by our DFT code, of the elements, the host and any competing phases, each relaxed within its symmetry and searched for lower magnetic states in small cells. Those phases were picked from lists of known and predicted crystals by earlier calculations and learned potentials' estimates, so one may have been missed. Unmeasured cells that seem to be only the host with a little of the guest weren't counted."], "on HSE06": ["Our DFT code then relaxed the perfect cell and six of the defect's structures in HSE06, on the same lattice but without dispersion forces. The perfect cell's atoms hardly moved. The valence-band top is the perfect cell's highest level, moved by HSE06's step from its k-point to the true top, and the gap of 2.3 eV is HSE06's by our DFT code.", "At each structure's end our DFT code searched for a lower electronic state, with the net spin free. The atoms were held in that search, so it can miss a state that is lower only once they have moved. For the states that count it found none more than 0.03 eV lower.", "With r²SCAN+rVV10, VASP also relaxed the states that are stable or nearly so in a larger supercell, of 128 atoms whose images lie 17.2 Å apart, and corrected them likewise. That changed their energies by +0.02 eV at +2, +0.05 eV at +1, +0.09 eV at 0 and −0.03 eV at −1. HSE06 wasn't run in that cell, and its energies at those charges are given the same changes. A still larger cell might move a level by up to as much again, either way. Any other charge takes the change of the nearest one that was repeated without a trapped carrier. Where its own hole is spread and not trapped, that state takes the change of the one without it.", "As the Fermi level rises through the gap, the defect's charge goes from +1 to 0, then −1. (+1/0) lies 0.14 eV above the valence-band top and 2.19 eV below the conduction-band bottom. (0/−1) lies 0.56 eV above the valence-band top and 1.76 eV below the conduction-band bottom.", "Counting from the valence-band top, the study from r²SCAN+rVV10's energies, in the same gap, has (+1/0) at 0.21 eV; (0/−1) at 0.67 eV.", "At a charge of −1, it has 4 Zn at 2.60 Å, where Te had 4 Zn at 2.63 Å. At a charge of 0, with one unpaired electron and 40% of the atoms' spin on one Bi, it has 4 Zn at 2.62 to 2.75 Å, where Te had 4 Zn at 2.63 Å. At a charge of +1, with two unpaired electrons and 44% of the atoms' spin on one Bi, it has 4 Zn at 2.68 to 2.89 Å, where Te had 4 Zn at 2.63 Å.", "The defect's own relaxation in HSE06 gained 0.08 eV at +3, 0.07 eV at +2, 0.05 eV at +1, 0.00 eV at 0 and 0.00 eV at −1.", "At a charge of 0 the defect can capture an electron from the conduction-band bottom, which frees 1.76 eV. The atoms then move, by 3.1 amu^½ Å in mass-weighted distance, and give 0.30 eV to phonons, so the emission peaks at 1.46 eV. Of that relaxation, 0.07 eV is the correction for the cell's size, mostly for the ions' polarisation beyond it. The motion and its forces are only those within the cell. By the forces that set off that motion, the phonons' mean energy is 20 meV, and so the Huang–Rhys factor is 15. That makes the band 0.18 eV wide at half its height in the cold, and 0.30 eV at 300 K. The two states' parabolas cross 1.8 eV up, which is the classical barrier to capture without light. Any error in HSE06's gap passes into these energies. Stiff modes rule the phonons' mean energy, so the Huang–Rhys factor is a lower bound. This hybrid's light, as it's calculated here, wasn't checked against measurement."], "on DD-RSH-CAM": ["Our DFT code then relaxed the perfect cell and six of the defect's structures in DD-RSH-CAM, on the same lattice but without dispersion forces. The perfect cell's atoms hardly moved. The valence-band top is the perfect cell's highest level, moved by DD-RSH-CAM's step from its k-point to the true top, and the gap of 2.8 eV is DD-RSH-CAM's by our DFT code. DD-RSH-CAM's share of exact exchange falls from 100% at short range to 13% at long range, which is the inverse of the crystal's electronic permittivity, and is half way between at 0.4 Å.", "At each structure's end our DFT code searched for a lower electronic state, with the net spin free. The atoms were held in that search, so it can miss a state that is lower only once they have moved. For the states that count it found none more than 0.03 eV lower.", "With r²SCAN+rVV10, VASP also relaxed the states that are stable or nearly so in a larger supercell, of 128 atoms whose images lie 17.2 Å apart, and corrected them likewise. That changed their energies by +0.02 eV at +2, +0.05 eV at +1, +0.09 eV at 0 and −0.03 eV at −1. DD-RSH-CAM wasn't run in that cell, and its energies at those charges are given the same changes. A still larger cell might move a level by up to as much again, either way. Any other charge takes the change of the nearest one that was repeated without a trapped carrier. Where its own hole is spread and not trapped, that state takes the change of the one without it.", "As the Fermi level rises through the gap, the defect's charge goes from +1 to 0, then −1. (+1/0) lies 0.31 eV above the valence-band top and 2.49 eV below the conduction-band bottom. (0/−1) lies 0.76 eV above the valence-band top and 2.05 eV below the conduction-band bottom.", "Counting from the valence-band top, the study from r²SCAN+rVV10's energies, in HSE06's gap of 2.3 eV, has (+1/0) at 0.21 eV; (0/−1) at 0.67 eV.", "At a charge of −1, it has 4 Zn at 2.60 Å, where Te had 4 Zn at 2.63 Å. At a charge of 0, with one unpaired electron and 42% of the atoms' spin on one Bi, it has 4 Zn at 2.63 to 2.75 Å, where Te had 4 Zn at 2.63 Å. At a charge of +1, with two unpaired electrons and 46% of the atoms' spin on one Bi, it has 4 Zn at 2.69 to 2.89 Å, where Te had 4 Zn at 2.63 Å.", "The defect's own relaxation in DD-RSH-CAM gained 0.10 eV at +3, 0.08 eV at +2, 0.06 eV at +1, 0.01 eV at 0 and 0.00 eV at −1.", "At a charge of 0 the defect can capture an electron from the conduction-band bottom, which frees 2.05 eV. The atoms then move, by 3.4 amu^½ Å in mass-weighted distance, and give 0.32 eV to phonons, so the emission peaks at 1.72 eV. Of that relaxation, 0.07 eV is the correction for the cell's size, mostly for the ions' polarisation beyond it. The motion and its forces are only those within the cell. By the forces that set off that motion, the phonons' mean energy is 20 meV, and so the Huang–Rhys factor is 16. That makes the band 0.19 eV wide at half its height in the cold, and 0.31 eV at 300 K. The two states' parabolas cross 2.3 eV up, which is the classical barrier to capture without light. Any error in DD-RSH-CAM's gap passes into these energies. Stiff modes rule the phonons' mean energy, so the Huang–Rhys factor is a lower bound. This hybrid's light, as it's calculated here, wasn't checked against measurement."]}, "run_times": ["HSE06 single point, with a search for lower states, in our DFT code, 2 runs (54 atoms): 112 to 269 s each on 8 vCPUs (AMD EPYC).", "HSE06 relaxation, with a search for lower states, in our DFT code, 7 runs (54 atoms): 138 to 782 s each on 8 vCPUs (AMD EPYC).", "HSE06 band edges of the host in our DFT code (2 atoms): 6 s on 16 vCPUs (AMD EPYC).", "DD-RSH-CAM single point, with a search for lower states, in our DFT code, 2 runs (54 atoms): 121 to 371 s each on 8 vCPUs (AMD EPYC).", "DD-RSH-CAM relaxation, with a search for lower states, in our DFT code, 7 runs (54 atoms): 108 to 4,214 s each on 8 vCPUs (AMD EPYC, Intel Xeon).", "DD-RSH-CAM band edges of the host in our DFT code (2 atoms): 7 s on 16 vCPUs (AMD EPYC).", "HSE06 single point of a reference in our DFT code, 2 runs (2 to 3 atoms): 16 to 22 s each on 8 vCPUs (AMD EPYC).", "r²SCAN+rVV10 single point, with a search for lower states, in our DFT code, 4 runs (54 atoms): 53 to 251 s each on 8 vCPUs (AMD EPYC, Intel Xeon).", "r²SCAN+rVV10 single point of a reference in our DFT code, 2 runs (2 to 3 atoms): 9 to 13 s each on 8 vCPUs (Intel Xeon).", "G₀W₀ of the host in our DFT code (2 atoms): 7 s on 16 vCPUs (AMD EPYC).", "G₀W₀ of a doped supercell in our DFT code (54 atoms): 206 s on 16 vCPUs (AMD EPYC)."]}